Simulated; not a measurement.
{"formula": "Cr2ZrTaO8", "space_group": "Cmmm", "property": "magnetic ground state among collinear orders", "method": {"name": "r²SCAN+U (U = 1 eV on Cr)", "program": "dft", "known_error": "On oxides and halides with a U in our tests, it told rightly whether a magnet has a net moment or is an antiferromagnet in 158 of 184, missed measured ordered moments by 0.3 μB on average, and gave an order to 10 of 11 that really have none. Its competing phases and elements may have used one too. Put on one zero, their energies agreed within 0.13 meV per atom in nine of ten, but about one magnetic run in fifty ended in another state."}, "notes": ["The moments are spins alone, and a site's is that within a sphere whose radius is about 0.4 of its atom's shortest bond.", "A label such as O1 counts that element's sites, in the structure's order.", "The values with spin–orbit coupling rest on a further run, with no atom moved and the spins started along c. All the others leave it out.", "The polarisation is averaged over about 0.1 eV."], "caution": "Some of these results are doubtful; see the notes after them.", "structure": {"cell": {"a": 6.554, "b": 6.544, "c": 6.169}, "sites": [["Cr", "4k", 0, 0, 0.2503], ["Zr", "2b", 0.5, 0, 0], ["Ta", "2c", 0.5, 0, 0.5], ["O", "4g", 0.1835, 0, 0], ["O", "4h", 0.1935, 0, 0.5], ["O", "8n", 0, 0.2989, 0.2623]], "relaxed_in": "r²SCAN+U (U = 1 eV on Cr)", "starting_structure": "a calculated one from the Alexandria database"}, "values": {"magnetic_order": "ferromagnetic", "kind_of_order_is_decided_in_this_method": true, "net_moment_μB_per_formula_unit": 5.0, "magnetisation_T": 0.44, "site_moments_μB": {"Cr": 2.22, "O1": -0.1, "O2": -0.08}, "spin_polarisation_at_fermi_level_percent": 100, "whole_band_gap_of_the_insulating_spin_eV": 3.07, "with_spin_orbit": {"sizes_of_spin_moments_μB": {"Cr": 2.22}, "net_spin_moment_μB_per_formula_unit": 5.0}, "without_it_on_the_same_k_points": {"sizes_of_spin_moments_μB": {"Cr": 2.22}, "net_spin_moment_μB_per_formula_unit": 5.0}, "list_of_orders": [{"order": "parallel spins", "energy_meV_per_magnetic_atom": 0}, {"order": "spins opposed in none of the Cr–Cr pairs at 3.08 Å and 1/4 at 4.63 Å", "energy_meV_per_magnetic_atom": 14.0}, {"order": "spins opposed in none of the Cr–Cr pairs at 3.08 Å and half at 4.63 Å", "energy_meV_per_magnetic_atom": 34}, {"order": "spins opposed in half of the Cr–Cr pairs at 3.08 Å and none at 4.63 Å", "energy_meV_per_magnetic_atom": 38}, {"order": "spins opposed in all of the Cr–Cr pairs at 3.08 Å and all at 4.63 Å", "energy_meV_per_magnetic_atom": 122}]}, "ground_state": {"method": "r²SCAN+U", "program": "dft", "energy_above_hull_meV_per_atom": 71}, "notes_on_the_results": {"notes": ["By their coarse meshes of k-points, the list's energies can be several meV off.", "This is the lowest state found from 14 collinear starts. The list's distances and energies, per Cr, are from rougher runs with fewer k-points, on the structure relaxed from parallel spins. With the two compared states relaxed and with the full k-points, the best other state of short period (spins opposed in none of the pairs at 3.08 Å and half at 4.63 Å) lies 32 meV per Cr higher. An order that turns over less often, as with two layers up and two down, or unevenly, as with one spin in four, lies closer to parallel spins, at +13.9 meV per Cr with the full k-points, but isn't counted as the best other state. The list leaves out further states, from +51 up.", "The electrons with a U may settle in several states, and this is the lowest that a search found in this cell.", "The ground state's Fermi level lies about 0.6 eV below a gap of about 1.0 eV, with 1 hole between them for every 12 atoms. It is a half-metal, with its gap in the minority spin.", "The crystal comes out as a metal with its U, which suits insulators: a U favours moments, and an order of charges or orbitals that would open a gap can be missed."]}}